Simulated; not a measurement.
{"formula": "PdO", "space_group": "P4_2/mmc", "property": "electric field gradients and quadrupole couplings", "method": {"name": "r²SCAN", "program": "dft", "known_error": "In our tests on 74 crystals, 83 quadrupole couplings of various elements lay typically 10% from the measured ones, and within 25% four times in five, though small ones can be far off."}, "notes": ["The gradients are for atoms at rest. Vzz is the tensor's principal value of largest size. A coupling is the size of eQVzz/h, for the isotope's tabulated quadrupole moment Q (Stone, IAEA, INDC(NDS)-0833, 2021)."], "caution": "The crystal's structure or ground state is in some doubt; see the notes after the results.", "structure": {"cell": {"a": 3.054, "c": 5.365}, "sites": [["Pd", "2c", 0, 0.5, 0], ["O", "2e", 0, 0, 0.25]], "relaxed_in": "r²SCAN", "starting_structure": "a measured one from the Crystallography Open Database"}, "values": {"sites": {"Pd": {"Vzz_1e21_V_per_m2": null}, "O": {"Vzz_1e21_V_per_m2": 2.02, "asymmetry": 0.0, "Vzz_axis": "along c", "isotope": "17O", "quadrupole_coupling_size_MHz": 1.25, "highest_NQR_line_MHz": 0.376}}}, "ground_state": {"method": "r²SCAN", "program": "dft", "energy_above_hull_meV_per_atom": 0, "magnetic_order": "none"}, "notes_on_the_results": {"notes": ["In 10²¹ V/m², Vzz comes out as −13.7 (asymmetry 0.30) at Pd. That isn't given as a value, since it's what is left of large parts that cancel, on which our codes have disagreed.", "By Löwdin's projections, O's p orbital along the axis of Vzz holds 1.60 electrons, and the two across it 1.65 each on average. These counts move charge from anions to cations, so they compare only between sites with like neighbours, and to about 0.03 electron. So small an imbalance says little about the gradient.", "The remaining notes are on the crystal's structure and ground state.", "The ground state's bands, in r²SCAN, touch or overlap only slightly, and that functional can close a real gap."]}, "run_times": {"this_property": ["r²SCAN single point with electric field gradients (4 atoms, 20,280 k-points): 9 s on 16 vCPUs (AMD EPYC).", "r²SCAN single point with electric field gradients (4 atoms, 7,938 k-points): 8 s on 4 vCPUs (AMD EPYC).", "r²SCAN single point (4 atoms, 4,096 k-points): 6 s on 4 vCPUs (AMD EPYC).", "Together these used 3.3 vCPU-minutes."]}}